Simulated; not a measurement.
{"formula": "Na2LaHgF8", "space_group": "P-1", "property": "magnetic ground state among collinear orders", "method": {"name": "r²SCAN", "program": "dft", "known_error": "On insulators without a U in our tests, it told rightly whether a magnet has a net moment or is an antiferromagnet in 124 of 135, missed measured ordered moments by 0.4 μB on average, and gave an order to 9 of 22 that really have none. Its competing phases and elements may have used any of our builds. Put on one zero, their energies agreed within 0.13 meV per atom in nine of ten, but about one magnetic run in fifty ended in another state."}, "notes": ["The moments are spins alone, and a site's is that within a sphere whose radius is about 0.4 of its atom's shortest bond.", "A label such as F2 counts that element's sites, in the structure's order.", "The values with spin–orbit coupling rest on a further run, with no atom moved and the spins started along c. All the others leave it out."], "caution": "Some of these results are doubtful; see the notes after them.", "structure": {"cell": {"a": 3.975, "b": 5.477, "c": 7.939, "alpha": 87.86, "beta": 90.05, "gamma": 86.91}, "sites": [["Na", "2i", 0.4951, 0.5033, 0.2582], ["La", "1a", 0, 0, 0], ["Hg", "1b", 0, 0, 0.5], ["F", "2i", 0.0287, 0.2703, 0.7645], ["F", "2i", 0.0453, 0.2128, 0.2768], ["F", "2i", 0.4287, 0.765, 0.4881], ["F", "2i", 0.4959, 0.2445, 0.0283]], "relaxed_in": "r²SCAN", "starting_structure": "a calculated one from the Alexandria database"}, "values": {"magnetic_order": "ferromagnetic", "kind_of_order_is_decided_in_this_method": false, "net_moment_μB_per_formula_unit": 1.0, "magnetisation_T": 0.068, "site_moments_μB": {"Hg": 0.33, "F2": 0.16, "F3": 0.18}, "with_spin_orbit": {"sizes_of_spin_moments_μB": {"Hg": 0.32, "F": {"from": 0.0, "to": 0.17}}, "net_spin_moment_μB_per_formula_unit": 0.97}, "without_it_on_the_same_k_points": {"sizes_of_spin_moments_μB": {"Hg": 0.33, "F": {"from": 0.0, "to": 0.18}}, "net_spin_moment_μB_per_formula_unit": 1.0}, "list_of_orders": [{"order": "spins opposed in none of the Hg–Hg pairs at 3.98 Å, all at 5.48 Å and none at 7.94 Å", "energy_meV_per_magnetic_atom": -0.3}, {"order": "spins opposed in none of the Hg–Hg pairs at 3.98 Å, all at 5.48 Å and all at 7.94 Å", "energy_meV_per_magnetic_atom": -0.3}, {"order": "spins opposed in none of the Hg–Hg pairs at 3.98 Å, none at 5.48 Å and all at 7.94 Å", "energy_meV_per_magnetic_atom": 0.0}, {"order": "parallel spins", "energy_meV_per_magnetic_atom": 0}, {"order": "spins opposed in all of the Hg–Hg pairs at 3.98 Å, none at 5.48 Å and all at 7.94 Å", "energy_meV_per_magnetic_atom": 0.8}]}, "ground_state": {"method": "r²SCAN", "program": "dft", "energy_above_hull_meV_per_atom": 49}, "notes_on_the_results": {"notes": ["By their coarse meshes of k-points, the list's energies can be several meV off.", "The magnetic order is undecided, since the lowest states are too close to rank with confidence. One of them has opposed spins and no net moment, and the values are for another.", "No state is clearly lower than this one, of those found from nine collinear starts. The list's distances and energies, per Hg, are from rougher runs with fewer k-points, on the structure relaxed from parallel spins. With the full k-points, and relaxed only where that promised a gain, the best other state lies 0.3 meV per Hg lower. That is so slight that parallel spins are shown by convention. The gap depends on the order: in r²SCAN and on the same k-points, another state, with opposed spins and no net moment, has a gap that is 0.08 eV wider. The list leaves out further states, from +0.8 up.", "At its size, the gap in r²SCAN is typically 20 to 40% too narrow, by our tests, and can be under half the real one."]}}